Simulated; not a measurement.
{"formula": "Ba3Ga2SnGe", "space_group": "Imm2", "property": "plasma frequency and Fermi velocity", "method": {"name": "r²SCAN", "program": "The DFT code and BoltzTraP2 26.3.1", "known_error": "In our tests on 28 metals, its plasma frequencies missed the measured ones by 13% in the median and were mostly too high, most of all in the magnets Fe and FeSn, at 1.7 and 2.6 times the measured."}, "notes": ["BoltzTraP2 interpolated the bands from 433 irreducible k-points. The sums over the Fermi surface are at 300 K, without spin–orbit coupling. The plasma frequency is Drude's, unscreened. All electrons are taken to have one mean free path λ, which isn't calculated. Correlations that make electrons heavier are left out."], "values": {"plasma_frequency_eV": 2.11, "rms_fermi_velocity_1e5_m_per_s": 4.21, "resistivity_times_mean_free_path_1e-16_ohm_m2": 47.9, "lowest_plasma_frequency_eV": 0.77, "highest_plasma_frequency_eV": 2.85, "resistivity_times_mean_free_path_along_best_axis_1e-16_ohm_m2": 27.1, "resistivity_times_mean_free_path_along_worst_axis_1e-16_ohm_m2": 325}, "structure": {"cell": {"a": 4.464, "b": 5.16, "c": 20.165}, "sites": [["Ba", "2a", 0, 0, 0], ["Ba", "2a", 0, 0, 0.3633], ["Ba", "2b", 0, 0.5, 0.6758], ["Ga", "2b", 0, 0.5, 0.1144], ["Ga", "2b", 0, 0.5, 0.236], ["Sn", "2a", 0, 0, 0.8127], ["Ge", "2a", 0, 0, 0.5446]], "relaxed_in": "r²SCAN", "starting_structure": "a calculated one from the Open Quantum Materials Database"}, "ground_state": {"method": "r²SCAN", "program": "dft", "energy_above_hull_meV_per_atom": 9, "magnetic_order": "none"}, "notes_on_the_results": {"notes": ["The plasma frequency is 2.85 eV along a, 2.14 along b and 0.77 along c, with a root mean square of 2.11. On their own k-mesh, these sums have 0.32 states per eV and atom at the Fermi level.", "The resistivity times λ is 27.1 × 10⁻¹⁶ Ω m² along a, 44.0 along b and 325 along c, with a harmonic mean of 47.9."]}, "run_times": {"this_property": ["r²SCAN single point with band energies (7 atoms, 240 k-points, bands at 73 k-points): 34 s on 4 vCPUs (AMD EPYC).", "r²SCAN single point with band energies, 4 runs (7 atoms, 240 k-points): from 16 s (bands at 192 k-points) to 29 s (bands at 433 k-points) on 16 vCPUs (AMD EPYC), summing to 89 s.", "BoltzTraP2, band interpolation and Boltzmann transport, 3 runs (7 atoms, 3 bands): from 2 s (73 irreducible k-points) to 6 s (192 irreducible k-points) on 4 vCPUs (AMD EPYC), summing to 12 s.", "Together these used 27 vCPU-minutes."]}}